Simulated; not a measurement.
{"fragment": "N(CH3)2", "formula": "C2H6N", "face": "tetragonal WSi₂(112)", "about": "Part of a network of reactions for the thermal atomic layer deposition of WSi2 on itself. The slab was cut from the crystal at rev-vdW-DF2's lattice (a = 3.226, c = 7.858 Å), and is 8.4 Å thick, with its lowest 57% of atoms held and Si outermost. In rev-vdW-DF2 it had the lowest surface energy of 19 endings of 9 low-index faces that aren't polar, each in its smallest cell, at chemical potentials midway between those of the film's equilibria with its two neighbouring solids. In rev-vdW-DF2's tests of this slab with Cl, CO and an adatom, a finer k-mesh than the energies' moved an energy of adsorption by up to 0.005 eV (0.3%), a wider cell (where the site was the same) by 0.04 eV (2.4%), and more held layers by 0.09 eV (5.5%), where the percentages are of those energies' mean size. Its outer atoms shift off their symmetric places, in patterns that lie within 0.02 eV a cell of one another. The film is taken to be this form of the crystal, though it may grow in another, or be amorphous.", "method": "Plane-wave PAW DFT. rev-vdW-DF2 made the structures and vibrations, from starts that learned potentials proposed, and r²SCAN+rVV10, optB88-vdW and RPBE are single points on those structures. optB88-vdW is close kin to rev-vdW-DF2, so their agreement shows little, and RPBE has no dispersion, so it binds large fragments too weakly. A star marks what is adsorbed. Each fragment is alone in its cell on a clean face, where a film that grows is crowded and rough. Energies are electronic, with no zero-point energy unless they say so. The slab is W24Si60, with its lowest 48 atoms held, in a cell of 1.24 nm² by 25 Å, with a dipole correction. Its k-mesh is 2×2 shifted for structures and 3×3 for energies, which are extrapolated from a Gaussian smearing of 0.2 eV. Each energy had a search for lower electronic states. rev-vdW-DF2's also tested for a magnet, and the other methods have spin only where it found one. Free molecules and solids were relaxed in rev-vdW-DF2 too, in cells and meshes of their own, and each method has one cutoff for them and the slab. Atoms count as bonded within 1.22 times the sum of their covalent radii plus 0.1 Å, and hollows of different stacking aren't told apart. Wavenumbers are with the slab held still, so by the reduced mass the stretch of a bond to one of its atoms is too low, by up to about half where that atom is much the lighter.", "search": "The learned potential PET-MAD relaxed 112 starts, which were made by docking it at random sites. It then tried 64 changes to the lowest. Another learned potential relaxed 144 more starts. DFT relaxed 4 of the proposed structures.", "known_errors": ["Against 9 binding energies of H, O and small molecules on Ru, Rh and Ir, derived from measurements, the mean absolute error was 0.33 eV (29% of the mean size) in rev-vdW-DF2, 0.49 (43%) in r²SCAN+rVV10, 0.33 (29%) in optB88-vdW and 0.29 (25%) in RPBE. In rev-vdW-DF2, all of them were too strong. RPBE's error is mostly that of NH₃ and two alkanes, which it binds too weakly or not at all. In rev-vdW-DF2, 7 differences between them of over 0.2 eV (0.61 on average) were 25% off, and 100% had the right sign. So rev-vdW-DF2 missed our pass mark (0.2 eV and 25%, with differences under 50% off and 85% right in sign). Trends between faces are barely tested. No measured case had a halogen, a precursor or a large ligand, or was on Mo or a compound.", "A random 75 early fragments were searched again, about three times as hard and from another seed. In rev-vdW-DF2 that found a state over 0.1 eV lower (3% of a mean formation energy) in 6 of them, by at most 0.8 eV. The larger ones among them had had about 50 to 65 starts on PET-MAD, where later ones have 112."], "first_starts_that_became_something_else_on_PET-MAD": {"CH3NCH2* + H*": 4}, "formation_energy_eV": {"reaction": "2 CH4(g) + NH3(g) → N(CH3)2* + 2.5 H2(g)", "rev-vdW-DF2": 0.57, "r²SCAN+rVV10": 0.71, "optB88-vdW": 0.48, "RPBE": 1.47, "range": "0.99 eV, 123% of their mean size (0.23 eV without RPBE)", "signs": "agree"}, "in_rev-vdW-DF2": {"bonded": "N to 1 Si", "bonds_to_the_slab_Å": {"N5–Si(s)": [1.73]}, "own_bonds_Å": {"C1–H2": 1.11, "C1–H3": 1.1, "C1–H4": 1.11, "C1–N5": 1.46, "N5–C6": 1.45, "C6–H7": 1.11, "C6–H8": 1.11, "C6–H9": 1.1}, "bader_charge_e": -0.73, "bader_charges_e": {"C1": 0.34, "H2": -0.0, "H3": 0.01, "H4": 0.0, "N5": -1.44, "C6": 0.34, "H7": 0.0, "H8": -0.0, "H9": 0.02}, "work_function_eV": {"clean": 4.63, "with_it": 4.25}, "largest_move_of_a_slab_atom_Å": 0.16, "structure_Å": "C1 0.00 0.00 2.67; H2 -0.69 0.63 3.26; H3 0.61 0.65 2.03; H4 0.67 -0.52 3.38; N5 -0.74 -0.96 1.86; C6 -1.56 -1.86 2.65; H7 -0.94 -2.42 3.37; H8 -2.32 -1.29 3.23; H9 -2.09 -2.57 2.01; Si(s) -0.67 -0.97 0.14"}, "run_times": ["a search for a fragment's poses with the learned potential PET-MAD (93 atoms): 548 s on 16 vCPUs (AMD EPYC).", "relaxations with a learned potential, and not DFT (93 atoms): 16 s on one shared H100.", "rev-vdW-DF2 relaxation of a slab, 5 runs (84 to 93 atoms): 26 to 299 s each on 16 vCPUs (AMD EPYC).", "rev-vdW-DF2 single point on a slab, with a search for lower electronic states, 3 runs (84 to 93 atoms): 16 to 212 s each on 16 vCPUs (AMD EPYC).", "r²SCAN+rVV10 single point on a slab, with a search for lower electronic states, 2 runs (84 to 93 atoms): 82 to 124 s each on 16 vCPUs (AMD EPYC).", "optB88-vdW single point on a slab, with a search for lower electronic states, 2 runs (84 to 93 atoms): 29 to 93 s each on 16 vCPUs (AMD EPYC, Intel Xeon).", "RPBE single point on a slab, with a search for lower electronic states, 2 runs (84 to 93 atoms): 19 to 85 s each on 16 vCPUs (AMD EPYC, Intel Xeon).", "rev-vdW-DF2 force constants of an adsorbate by finite differences in the DFT code, 2 runs (93 atoms): 260 to 376 s each on 16 vCPUs (AMD EPYC)."]}